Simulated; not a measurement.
{"formula": "MoSe4At", "space_group": "P-1", "property": "relaxed structure and formation energy", "method": {"name": "r²SCAN+rVV10", "program": "dft", "known_error": "On layered crystals in our tests, it missed measured formation enthalpies by 0.08 eV per atom and volumes by 1.9% on average."}, "notes": ["DFT took every step of the relaxation. No distortion of lower symmetry was looked for, except any that an order of spins or orbitals brings, so the crystal may be unstable against one.", "The values with spin–orbit coupling rest on a further run, with no atom moved. All the others leave it out.", "The hull is built from a list of measured and predicted phases of these elements, in the same method. Most of those were relaxed by a learned potential and then loosely by DFT, which in a few left the potential's cell as it was.", "A label such as Se1 counts that element's sites, in the structure's order.", "Nearly all the compounds of At from which the hull is built are copies of like elements' compounds, so a missing competing phase is likelier than usual.", "Spin–orbit coupling, left out unless a result names it, is strong in At. In our r²SCAN tests it raised four astatides' formation energies by 0.2 eV per At atom, lowered KAtF₄'s by as much, and narrowed the astatides' gaps by up to 0.9 eV.", "Astatine has no stable isotope, so this crystal is radioactive.", "With spin–orbit coupling a gap in r²SCAN+rVV10 is usually too narrow, so it needn't be nearer the real one than the gap without."], "caution": "Some of these results are doubtful; see the notes after them.", "values": {"formation_energy_eV_per_atom": -0.35, "energy_above_hull_meV_per_atom": 27, "band_gap_eV": 1.08, "gap_is_direct": false, "least_direct_gap_eV": 1.2, "density_g_per_cm3": 6.11, "volume_Å3_per_atom": 28.16, "magnetic_order": "none", "formation_energy_with_spin_orbit_eV_per_atom": -0.342, "band_gap_with_spin_orbit_eV": 0.83, "least_direct_gap_with_spin_orbit_eV": 1.05, "dimensions_of_bonding": 2, "is_polar": false, "nearest_neighbours_Å": {"Se–Se": 2.34, "Mo–Se": 2.54, "Se–At": 2.98}, "neighbours": {"Mo": "8 Se at 2.54 to 2.68 Å and 1 Mo at 2.82 Å", "Se1": "1 Se at 2.53 Å, 2 Mo at 2.55 and 2.56 Å and 1 At at 2.98 Å", "Se2": "1 Se at 2.53 Å and 2 Mo at 2.54 Å", "Se3": "1 Se at 2.34 Å and 2 Mo at 2.68 Å", "Se4": "1 Se at 2.34 Å, 2 Mo at 2.62 and 2.63 Å and 1 At at 3.30 Å", "At": "2 Se at 2.98 and 3.30 Å (130° apart)"}, "lowest_mixture_of_other_formulas": [{"formula": "MoSe2", "space_group": "R3m", "share_of_atoms": 0.5, "formation_energy_eV_per_atom": -0.754, "structure_is_from": "the Materials Project"}, {"formula": "Se", "share_of_atoms": 0.333}, {"formula": "At", "share_of_atoms": 0.167}], "energy_above_that_mixture_meV_per_atom": 27}, "structure": {"cell": {"a": 6.393, "b": 7.332, "c": 8.492, "alpha": 105.51, "beta": 111.71, "gamma": 100.68}, "sites": [["Mo", "2i", 0.221, 0.0012, 0.0006], ["Se", "2i", 0.0829, 0.8889, 0.2157], ["Se", "2i", 0.1256, 0.3144, 0.1225], ["Se", "2i", 0.3313, 0.8066, 0.743], ["Se", "2i", 0.4486, 0.7378, 1.0107], ["At", "2i", 0.3295, 0.2419, 0.5642]], "relaxed_in": "r²SCAN+rVV10", "before_relaxation": {"source": "a guess, made by putting other elements into another crystal's structure, with its cell estimated from like compounds, by learned potentials and a fit to DFT's volumes", "space_group": "P-1", "cell": {"a": 6.309, "b": 8.325, "c": 8.477, "alpha": 113.09, "beta": 111.81, "gamma": 96.79}, "sites": [["Mo", "2i", 0.2302, 0.0009, 0.0006], ["Se", "2i", 0.0621, 0.8651, 0.1656], ["Se", "2i", 0.1348, 0.2806, 0.1849], ["Se", "2i", 0.3346, 0.8563, 0.7139], ["Se", "2i", 0.4258, 0.7405, 0.9352], ["At", "2i", 0.339, 0.2245, 0.605]]}}, "notes_on_the_results": {"notes": ["The crystal's relaxation moved far from the starting structure.", "Through its 8 Se, Mo shares faces with 2 Mo. That count leaves out At.", "The strongest bonds, judged by their lengths, form layers, and the shortest contact between those is Se–Se at 3.64 Å.", "The formation energy is relative to bcc Mo, trigonal Se and solid At₂ (a calculated form, as the solid has never been made).", "No moments survive from a start with parallel spins.", "The band gap is indirect, from the zone-boundary point k = (0, 0.5, 0) to the zone-boundary point k = (0.5, 0, −0.5). The least direct gap lies at the zone-boundary point k = (0, 0.5, 0). Here k is in the reciprocal axes of the conventional cell.", "At its size, the gap in r²SCAN+rVV10 is typically 20 to 40% too narrow, by our tests, and can be under half the real one."]}, "run_times": {"relaxation_and_ground_state": ["The learned potential PET-MAD, first guess at the structure, which DFT may not use (12 atoms): 14 s on 4 vCPUs (Intel Xeon).", "r²SCAN+rVV10 single point, 2 runs (12 atoms, 36 k-points, spin-polarised): 35 to 59 s each on 16 vCPUs.", "r²SCAN+rVV10 single point (12 atoms, 18 k-points): 28 s on 4 vCPUs (Intel Xeon).", "r²SCAN+rVV10 relaxation, unconverged (12 atoms, 60 k-points, 30 steps): 7.0 min on 16 vCPUs (Intel Xeon).", "r²SCAN+rVV10 relaxation, 7 runs (12 atoms): from 54 s (140 k-points, 2 steps) to 5.3 min (3×3×3 k-mesh, 31 steps) on 16 vCPUs (Intel Xeon), summing to 16 min.", "r²SCAN+rVV10 single point with band energies, 3 runs (12 atoms, 36 k-points): from 13 s (bands at 30 k-points) to 35 s (bands at 145 k-points) on 16 vCPUs (Intel Xeon), summing to 80 s.", "r²SCAN+rVV10+SOC single point with band energies, 2 runs (12 atoms, 18 k-points): 96 s (bands at 12 k-points) and 44 min (with a search for the band edges over many further k-points) on 16 vCPUs (Intel Xeon).", "Together these used 19 vCPU-hours."]}}